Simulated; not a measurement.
{"film": "amorphous In–Ga oxide (In:Ga = 2:1)", "defect": "one H in an oxygen vacancy", "method": "Plane-wave PAW DFT in VASP 6.6.1, with the potentials In_d, Ga_d_GW, Zn, O and H, at 450 eV, in a periodic amorphous cell of about 72 metal atoms, made self-consistent at the one k-point (¼, ¼, ¼). Each run begins with a rough one in PBEsol, which in a charged cell gives a BRMIX warning, as it starts from neutral atoms. Every run is a single point at a structure that r²SCAN relaxed in our DFT code, in a cell that a learned potential had quenched. A defect's structure is a minimum from a search about one site. It needn't be the lowest there, nor its charge the stable one. The cell has one defect for about 100 O, and a uniform background cancels any charge. Its O are matched to the perfect film's by the least movement, which also names any vacant site, and a distance from the defect is from the nearest of that site and its H. r²SCAN and LAK are meta-GGAs, and HSE06 is a screened hybrid. A quadrupole coupling, as NMR sees it, is C_Q = eQV_zz/h, where V_zz is the largest principal value in size of the electric field gradient at the nucleus, with the atoms at rest and no spin. η is that tensor's asymmetry, from 0 to 1, and near 1 the sign of C_Q means little. Q is 2.85783 for ²H, −25.58 for ¹⁷O, 772 for ¹¹⁵In, 107 for ⁷¹Ga and 122 for ⁶⁷Zn, in mb (Pyykkö, Mol. Phys. 116, 1328, 2018), the last good to 8%. The cores are frozen, so their polarisation is left out. The atoms described are any H, any hydroxyl's O, the nearest metal to any H on metal and, where electrons are trapped, the nearby metal or pair of metals whose spheres gain most s electrons in r²SCAN. Beside an H, those must also match the metals that hold the electrons in our DFT code. If that leaves no O or no metal, the most changed one is added, which is that within 4 Å whose 1s level the defect moves most, up or down. In, Ga and Zn count as bonded to O within 2.65, 2.35 and 2.5 Å, and to H within 2.45, 2.2 and 2.25, and H to O within 1.3.", "film's_making": "The film is modelled by 8 cubic, periodic and stoichiometric cells of 180 atoms, with no surface and no hydrogen of their own. A learned potential cooled each from a melt, at 10 K/ps from 1,900 to 700 K, at no pressure. r²SCAN relaxed the cells to zero pressure, though a cube keeps a shear stress of about 1 GPa, and aged them: it put a vacancy (neutral, and +2) or a proton at each O, or a hydride beside each metal atom, relaxed, undid that and relaxed again, and kept any form that was over 0.04 eV lower with no O–O or metal–metal bond. A wider search can still find lower ones. A sputtered or ALD film isn't made so, and its structure may differ.", "known_errors": "Against PySCF's r²SCAN with all electrons in 11 small molecules, the gradients at In, Ga and Zn were on average 10 to 12% too small with the usual potentials, and 2 to 4% with semicore ones, which free the next s and p shells. With either they were about 4% too small at O, and 3% too large at H. In four cells of amorphous InGaZnO₄, semicore potentials raised In's by 10%, Ga's by 9% and Zn's by 4%. No value here is corrected for that. In five defects' cells with the usual potentials, a cutoff of 600 eV or four k-points moved an element's in r²SCAN by under 1% on average. No larger cell was tried, and no second code has repeated a film.", "lab_check": "Against seven measured couplings of Zn, Ga and O in crystalline oxides and hydroxides, r²SCAN's median miss was 20%, which misses our bar of 15%, LAK's 20% and HSE06's 18%. r²SCAN's were 20 to 26% too small at three Ga, 43% at the one Zn, and up to 17% too large at three O. With semicore potentials, which we tried afterwards, its median miss was 18%. We found none at In or H, or in a film.", "series": "Quadrupole couplings: single H atoms in oxygen vacancies in amorphous In–Ga oxide (In:Ga = 2:1)", "cell": {"name": "cell 3, site 124", "atoms_with_no_defect": "In48 Ga24 O108", "side_Å": 13.19, "film's_density_g/cm³": 6.44}, "charge": "+1", "hydrogen_is": "H on metal", "metals_about_the_vacant_site_in_the_perfect_film": "In2Ga", "atoms_within_4_Å_of_the_defect_or_described_below,_by_their_numbers_in_this_cell,_xyz_in_Å": "the vacant site: 0.26 0.02 -0.21; H 179: 0.00 0.00 0.00; Ga 49: 0.55 -0.71 1.59; In 29: -0.87 1.59 -0.29; In 24: 2.60 0.74 -0.42; O 162: 1.13 2.26 -0.85; O 100: 0.94 -2.41 0.65; O 106: -1.26 -1.51 1.81; O 111: 2.44 -0.13 1.39; O 164: 0.14 0.90 2.59; O 172: -0.64 -2.13 -1.76; O 88: -2.05 0.96 -1.96; O 136: -2.59 1.31 1.14; O 77: 3.02 -1.12 -1.38; In 11: -1.11 -3.04 0.16; In 3: -1.33 -0.68 -3.13; In 34: -3.17 -0.75 1.42; Ga 51: 2.64 -2.63 -0.35; O 159: 0.42 0.35 -3.83; In 38: 1.07 2.13 -3.12; O 167: 1.00 -1.54 3.30; O 119: -1.40 3.55 0.04; O 147: 3.09 1.48 -2.47; O 115: -3.14 -2.31 0.01; In 47: -1.74 1.54 3.18", "nuclei": [{"nucleus": "²H of atom 179", "is": "an H on metal", "neighbours_(and_how_many_O_each_metal_has)": "Ga at 1.83 Å (5 O), In at 1.84 Å (4 O); nearest O at 2.66 and 2.67 Å", "C_Q_MHz": {"r²SCAN": 0.056, "LAK": 0.058, "HSE06": 0.058}, "η": {"r²SCAN": 0.2, "LAK": 0.19, "HSE06": 0.21}}, {"nucleus": "¹⁷O of atom 162", "is": "the most changed O within 4 Å", "neighbours_(and_how_many_O_each_metal_has)": "In at 2.16 Å (5 O), In at 2.18 Å (4 O), In at 2.27 Å (5 O), In at 2.30 Å (6 O)", "from_the_defect_Å": 2.48, "in_the_perfect_film": "In at 2.17 Å (6 O), In at 2.22 Å (6 O), In at 2.22 Å (5 O), In at 2.24 Å (5 O)", "moved_from_there_Å": 0.25, "in_the_perfect_film_in_r²SCAN": {"C_Q_MHz": -2.96, "η": 0.4}, "C_Q_MHz": {"r²SCAN": -1.9, "LAK": -1.84, "HSE06": -1.95}, "η": {"r²SCAN": 0.57, "LAK": 0.56, "HSE06": 0.58}}, {"nucleus": "⁷¹Ga of atom 49", "is": "the nearest metal to an H on metal", "neighbours": "O at 1.94, 1.95, 1.98, 1.98 and 1.99 Å; H at 1.83 Å; nearest metal In at 2.86 Å", "from_the_defect_Å": 1.83, "in_the_perfect_film": "O at 1.90, 1.97, 2.00, 2.00, 2.03 and 2.03 Å; nearest metal In at 2.87 Å", "moved_from_there_Å": 0.07, "in_the_perfect_film_in_r²SCAN": {"C_Q_MHz": -10.5, "η": 0.5}, "C_Q_MHz": {"r²SCAN": -7.0, "LAK": -7.0, "HSE06": -7.4}, "η": {"r²SCAN": 0.62, "LAK": 0.6, "HSE06": 0.67}}], "other_atoms_within_4_Å": {"columns": "the atom (and its neighbours), its distance from the defect in Å, C_Q in MHz in the perfect film in r²SCAN, the same here in r²SCAN, LAK and HSE06, and η here in r²SCAN", "rows": ["In 29 (4 O and 1 H, was 5 O) 1.84 -356 -282 -281 -293 0.82", "In 24 (5 O, was 6 O) 2.45 -188 294 291 309 0.81", "O 100 (In2Ga2) 2.66 -2.11 1.74 1.71 1.73 0.69", "O 106 (In3Ga) 2.67 2.22 2.37 2.26 2.45 0.33", "O 111 (In2Ga, was In3Ga) 2.71 4.20 5.26 4.91 5.49 0.03", "O 164 (In2Ga) 2.75 4.12 4.23 3.92 4.44 0.45", "O 172 (In3) 2.80 4.65 5.01 4.59 5.32 0.47", "O 88 (In2Ga) 2.99 3.76 4.24 3.88 4.52 0.61", "O 136 (In4) 3.12 -1.96 -1.75 -1.68 -1.87 0.95", "O 77 (In3Ga) 3.20 4.19 4.41 4.13 4.63 0.63", "In 11 (6 O) 3.24 -63 -56 -56 -59 0.71", "In 3 (6 O) 3.40 181 124 122 130 0.09", "In 34 (5 O) 3.55 341 336 331 353 0.70", "Ga 51 (5 O) 3.56 15.4 13.8 13.9 14.3 0.61", "O 159 (In3) 3.64 5.53 5.45 5.04 5.74 0.59", "In 38 (5 O) 3.68 -163 -185 -184 -196 0.41", "O 167 (In3Ga) 3.77 -1.90 -2.14 -1.98 -2.28 0.15", "O 119 (In2Ga) 3.81 3.03 3.11 2.90 3.23 0.49", "O 147 (In3Ga) 3.89 -3.36 -3.26 -3.17 -3.29 0.78", "O 115 (In2Ga) 3.90 4.52 4.69 4.27 4.98 0.27", "In 47 (5 O) 3.94 104 121 119 127 0.60"]}, "run_times": ["r²SCAN ground state, with core levels and field gradients, in VASP, 2 runs (180 atoms): 478 to 1,109 s each on 16 vCPUs (AMD EPYC, Intel Xeon).", "LAK ground state, with core levels and field gradients, in VASP (180 atoms): 941 s on 16 vCPUs (Intel Xeon).", "HSE06 ground state, with core levels and field gradients, in VASP (180 atoms): 2,152 s on 16 vCPUs (AMD EPYC)."]}